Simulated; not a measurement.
{"formula": "NiPdS4", "space_group": "C2/c", "property": "one free layer's structure and bands, and the energy to peel it off the crystal", "method": {"name": "r²SCAN+rVV10, with HSE06 for the gap that is marked so", "program": "dft", "known_error": "In our tests its exfoliation energies lay within the wide scatter of measurements for three crystals and 35% under the one measurement for a fourth, the gaps of 11 monolayers were on average a fifth narrower than tunnelling spectra give on a substrate (which itself narrows them), and the ionisation energies of three dichalcogenides were within 0.15 eV of the usual values on a substrate, so that with the narrow gaps their affinities came out 0.4 to 0.6 eV too large, while wide-gap BN's ionisation energy was 1.5 eV too small. Those tests were all without HSE06."}, "notes": ["Here k is in the reciprocal vectors of the layer's cell.", "The layer's values leave out spin–orbit coupling.", "The layer was relaxed with about 14 Å of vacuum between its images, keeping its symmetry, and wasn't tested for distortions or unstable vibrations. Its cell is converged to about 0.3% by its stress, with any steps made between relaxations in fixed cells.", "The space group and the ground state are the bulk crystal's, as are the sizes of the errors in the later notes, though their warnings about the method hold for the layer too."], "caution": "Some of these results are doubtful; see the notes after them.", "values": {"exfoliation_energy_meV_per_Å2": 24.3, "exfoliation_energy_meV_per_atom": 122, "layer_band_gap_eV": 0.46, "layer_gap_is_direct": false, "layer_least_direct_gap_eV": 1.0, "layer_valence_top_at": "Γ", "layer_conduction_bottom_at": "k = (0.5, 0)", "layer_band_gap_hse06_eV": 1.66, "layer_ionisation_energy_eV": 5.52, "layer_electron_affinity_eV": 5.06, "layer_magnetic_order": "none", "layer_thickness_between_outermost_nuclei_Å": 1.38, "layer_strain_when_freed_percent": {"least": -0.9, "greatest": -0.1}, "layer_spacing_in_the_crystal_Å": 3.63, "shortest_contact_between_layers_Å": 3.18}, "structure": {"free_layer": {"layer_group_in_its_standard_setting": "p112/a", "cell": {"a": 5.449, "b": 10.968, "gamma": 91.11}, "columns": ["element", "x", "y", "height_Å"], "atoms": [["Ni", 0.5, 0.0, 0.0], ["Ni", 0.5, 0.5, 0.0], ["Pd", 0.0, 0.25, -0.11], ["Pd", 0.0, 0.75, 0.11], ["S", 0.3774, 0.3229, -0.689], ["S", 0.6226, 0.1771, -0.689], ["S", 0.1282, 0.56, -0.468], ["S", 0.8718, 0.94, -0.468], ["S", 0.1282, 0.06, 0.468], ["S", 0.8718, 0.44, 0.468], ["S", 0.3774, 0.8229, 0.689], ["S", 0.6226, 0.6771, 0.689]], "relaxed_in": "r²SCAN+rVV10"}, "bulk_crystal": {"cell": {"a": 12.262, "b": 7.269, "c": 5.463, "beta": 115.7}, "sites": [["Ni", "4c", 0.25, 0.25, 0], ["Pd", "4e", 0, 0.2788, 0.25], ["S", "8f", 0.0696, 0.1884, 0.9457], ["S", "8f", 0.197, 0.3299, 0.5705]], "relaxed_in": "r²SCAN+rVV10", "starting_structure": "a calculated one from the Alexandria database"}}, "ground_state": {"method": "r²SCAN+rVV10", "program": "dft", "energy_above_hull_meV_per_atom": 138, "magnetic_order": "none"}, "notes_on_the_results": {"notes": ["Where the edges lie is less sure than the gap, since other valleys may come close.", "In HSE06, by the DFT code, at the same positions and without spin–orbit coupling, the layer's gap is 1.66 eV, indirect by 0.38 eV. The crystal's gap in HSE06 is 1.11 eV.", "The shortest contact between the crystal's layers is Ni–S, which may be partly a chemical bond, unlike those in the van der Waals crystals of our tests.", "The remaining notes are on the crystal's structure and ground state.", "The crystal's relaxation moved far from the starting structure.", "The ground state's bands, in r²SCAN+rVV10, touch or overlap only slightly, and that functional can close a real gap."]}, "run_times": {"this_property": ["r²SCAN+rVV10 single point, 11 runs (12 atoms): from 16 s (50 k-points, cell with vacuum) to 51 s (900 k-points) on 16 vCPUs (AMD EPYC), summing to 6.3 min.", "r²SCAN+rVV10 single point (12 atoms, 18 k-points, cell with vacuum): 24 s on 4 vCPUs (AMD EPYC).", "r²SCAN+rVV10 relaxation in a fixed cell, 5 runs (12 atoms, 50 k-points, cell with vacuum): from 19 s (4 steps) to 23 s (7 steps) on 16 vCPUs (AMD EPYC), summing to 1.7 min.", "r²SCAN+rVV10 single point with band energies, 2 runs (12 atoms, 18 k-points, cell with vacuum): 15 s (bands at 42 k-points) and 24 s (bands at 68 k-points) on 16 vCPUs (AMD EPYC).", "HSE06 single point with band energies (12 atoms, 8 k-points, bands at 3 k-points, cell with vacuum): 22 s on 32 vCPUs (AMD EPYC).", "HSE06 single point with band energies (12 atoms, 75 k-points, bands at 7 k-points): 28 s on 16 vCPUs (AMD EPYC).", "Together these used 2.6 vCPU-hours."]}}